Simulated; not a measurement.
{"property": "adsorption energy", "adsorbate": "Ta(NtBu)(NEt2)3", "adsorbate_name": "(tert-butylimido)tris(diethylamido)tantalum", "adsorbate_formula": "C16H39N4Ta", "surface": "bare monoclinic HfO₂(-111)", "series": ["Adsorption of compounds of Ta on bare monoclinic HfO₂(-111), changing the ligands", "Adsorption of Ta(NtBu)(NEt2)3 on bare oxides, changing the oxide", "Adsorption of Ta(NtBu)(NEt2)3 on monoclinic HfO₂(-111), changing how the surface is ended"], "definition": "The energy of the slab with one adsorbate, less those of the relaxed clean slab and the free adsorbate, so that a negative one means binding. It has no zero-point, thermal or spin–orbit term.", "method": "Plane-wave PAW DFT, with a dipole correction and Gaussian smearing of 0.01 eV, extrapolated to none. r²SCAN+rVV10 relaxed the slabs at a cutoff of 570 eV with the Γ point. rev-vdW-DF2, RPBE-D3, HSE06-D3 and ωB97M-V are self-consistent single points on those structures, at 510 eV (570 for ωB97M-V). D3 is the dftd3 library's, with zero damping for RPBE and Becke–Johnson damping for HSE06. The free adsorbate is in a box, at Γ, relaxed from a conformer that the learned potential OrbMol chose. The DFT code's cutoffs are the middle of a smooth edge, and its single points have its search for lower electronic states. The slab's runs have no spin, and that with the adsorbate was tested for a magnetic state.", "slab": "The slab was cut from the bulk crystal, with 3 trilayers, of which the lowest is held. Its back is bare and relaxed. Its pattern was then repeated in a wider cell. Its cell has 96 O and 48 Hf, and one adsorbate on one side, which is 0.57 per nm².", "search": "The learned potential PET-MAD with D3 and another learned potential proposed poses from 240 starts and 48 further moves. DFT took a few steps in 10 trials, and went on to relax 2. The search was for the whole molecule, and didn't look for its reactions, whose products may lie much lower. Starts were put in contact, so a barrier may lie between the gas and a structure here.", "known_errors": "Against 25 measured energies of small molecules on bare MgO, TiO₂ and ZnO, r²SCAN+rVV10 passed our check. It missed them by 0.12 eV on average (20% of their mean), always binding too strongly, and changes between like cases by 0.08 eV (23%). The other methods' errors in the energies were 9% in rev-vdW-DF2, 17% in RPBE-D3, 24% in HSE06-D3 and 19% in ωB97M-V. None of those adsorbates had Ta, so this case counts as unchecked. In 76 adsorptions of molecules on silicon and, less often, its oxide and nitride, mostly weak ones, the mean differences from our values corrected to CCSD(T) were 8% (0.05 eV) for r²SCAN+rVV10, 10% for rev-vdW-DF2, 12% for ωB97M-V, 15% for RPBE-D3 and 17% for HSE06-D3. In 70 random cases, two searches that were at least as thorough as this one differed by over 0.05 eV in five (by up to 1.2 eV, or about 50%), and in a sixth only one of them found a minimum with the molecule whole. So a lower structure is missed in a few per cent or more. In 25 cases, 1.3 to 2 times the area moved the energy by 0.02 eV on average (1%), and 0.19 at most. In 27 cases on nine crystalline faces, a slab half as thick again moved it by 0.01 eV on average (1%) and 0.08 at most, but on rutile TiO₂(110) the thickness moved it by up to 0.3 eV (12%).", "notes": ["Relaxed again without the slab, the molecule ended 0.02 eV below its first form in r²SCAN+rVV10, and the energies count from that lower one, which needn't be the lower in the other functionals."], "adsorption_energy_eV": {"r²SCAN+rVV10": -2.84, "rev-vdW-DF2": -2.12, "RPBE-D3": -2.19, "HSE06-D3": -2.99, "ωB97M-V": -3.17}, "agreement": "The 5 functionals agree on the sign. They span 1.05 eV, or 37% of r²SCAN+rVV10's value.", "log10_of_the_desorption_rate_per_s": {"about": "Only an estimate, which takes the binding energy for the barrier. Its prefactor of 1e16 per second is assumed, and could be off by two or three powers of ten. Each 0.1 eV of error in the energy is about another, and r²SCAN+rVV10 mostly binds too strongly, so the true rate is probably higher, and may lie outside the range. A reaction may come first.", "150 °C": {"r²SCAN+rVV10": -18, "range_over_the_functionals": [-22, -9]}, "300 °C": {"r²SCAN+rVV10": -9, "range_over_the_functionals": [-12, -3]}}, "in_r²SCAN+rVV10": {"geometry": {"about": "A bond here is a distance within 0.4 Å of the sum of two covalent radii, or 0.3 Å with H.", "binding": "Its Ta is bonded to 1 O of the surface; 2 of its N are each bonded to 1 Hf of the surface.", "bonds_to_the_surface": {"adsorbate Ta (which had bonds to 4 N) to surface O (which had bonds to 2 Hf)": {"ang": [2.2], "bond_index_ICOBI": [0.39]}, "adsorbate N (which had bonds to 2 C and 1 Ta) to surface Hf (which had bonds to 6 O)": {"ang": [2.35, 2.48], "bond_index_ICOBI": [0.42, 0.38]}}, "height_of_its_lowest_N_over_the_outermost_O_ang": 1.27, "its_most_changed_bonds_free_and_adsorbed_ang": {"Ta–N": [[2.0, 2.229], [1.997, 2.171], [1.778, 1.802], [1.996, 1.997]], "C–N": [[1.459, 1.49], [1.459, 1.49], [1.459, 1.489], [1.458, 1.477]], "C–H": [[1.1, 1.085], [1.1, 1.108], [1.092, 1.084], [1.098, 1.092]]}, "largest_move_in_the_slab_but_for_H_ang": {"O": 0.25}, "shortest_distance_to_its_periodic_images_ang": 4.91}, "parts_of_the_energy_eV": {"straining_the_slab": 1.09, "straining_the_adsorbate": 2.39, "between_its_periodic_images_without_the_slab": -0.02, "joining_the_two_in_those_shapes": -6.3}, "rVV10's_term_within_the_whole_eV": -1.5, "bader_charges_e": {"net_on_the_adsorbate's_atoms": 0.07, "at_its_closest_bonds_before_and_after": {"adsorbate Ta (which had bonds to 4 N)": [2.5, 2.56], "surface O (which had bonds to 2 Hf)": [-1.25, -1.35], "adsorbate N (which had bonds to 2 C and 1 Ta)": [-1.25, -1.24], "surface Hf (which had bonds to 6 O)": [2.69, 2.71]}}, "dipole_of_the_free_adsorbate_debye": 1.59, "shift_of_the_vacuum_level_on_adsorption_eV": -0.75, "structure": {"about": "In Å, from the slab's nearest atom, with z along the outward normal.", "cell_ang": [[14.53, 0.0, 0.0], [-5.945, 12.018, 0.0], [0.0, 0.0, 33.0]], "adsorbate": ["Ta 2.02 3.50 3.09", "C 1.45 4.82 6.81", "C 0.44 4.18 5.85", "C -0.12 2.90 6.49", "C -0.72 5.18 5.70", "N 1.08 3.85 4.59", "H 2.29 4.16 7.03", "H 0.96 5.06 7.76", "H 1.84 5.75 6.40", "H -0.51 3.12 7.49", "H 0.65 2.14 6.58", "H -0.94 2.49 5.89", "H -1.50 4.83 5.03", "H -0.36 6.15 5.34", "H -1.18 5.35 6.68", "C 4.69 3.01 6.35", "C 3.62 2.35 5.47", "N 3.60 2.76 4.06", "C 4.92 2.57 3.45", "C 5.47 1.15 3.58", "H 4.61 4.09 6.33", "H 5.70 2.73 6.05", "H 4.55 2.67 7.38", "H 2.64 2.54 5.88", "H 3.77 1.26 5.53", "H 5.63 3.27 3.91", "H 4.85 2.83 2.40", "H 5.69 0.87 4.61", "H 6.40 1.06 3.01", "H 4.76 0.42 3.18", "C 1.75 -0.03 3.83", "C 1.59 0.61 2.46", "N 0.74 1.83 2.36", "C -0.50 1.57 3.16", "C -1.49 2.71 3.16", "H 2.59 -0.73 3.80", "H 0.86 -0.60 4.11", "H 1.95 0.70 4.61", "H 1.15 -0.18 1.83", "H 2.59 0.87 2.07", "H -0.97 0.66 2.77", "H -0.23 1.36 4.20", "H -1.83 3.01 2.17", "H -2.39 2.42 3.70", "H -1.05 3.57 3.65", "C -0.03 6.50 2.69", "C 1.40 6.60 3.17", "N 2.32 5.59 2.60", "C 3.70 5.98 2.99", "C 3.96 6.19 4.47", "H -0.65 7.22 3.23", "H -0.45 5.51 2.82", "H -0.10 6.81 1.64", "H 1.41 6.50 4.26", "H 1.78 7.60 2.92", "H 4.38 5.21 2.60", "H 3.96 6.91 2.47", "H 5.03 6.30 4.63", "H 3.48 7.09 4.85", "H 3.60 5.34 5.05"], "nearest_atoms_of_the_slab": ["O 0.00 0.00 0.00", "O 3.11 3.52 1.18", "O -1.99 1.38 0.58", "O 5.30 1.43 0.58", "O -1.10 7.69 -0.28", "Hf 2.34 5.32 0.27", "Hf 1.94 -0.49 -0.40", "O 2.37 7.51 0.55", "Hf -0.11 2.15 0.05", "Hf -1.01 5.53 -0.33", "O -4.02 3.70 1.07", "O 4.32 5.99 0.11", "O 1.87 1.61 -0.29", "O 0.41 4.25 0.60", "Hf 0.80 8.49 -0.42", "Hf 4.18 8.18 -0.11", "O 0.85 6.24 -1.03", "O 0.25 9.69 1.05", "O -1.64 3.59 -0.80", "O 3.38 -1.79 0.50", "Hf 3.74 2.42 -0.43", "Hf -3.49 2.45 -0.38", "O 7.32 0.04 0.21", "O -1.03 -2.28 1.07", "Hf -1.93 -0.78 0.14", "O -2.89 6.06 0.25", "Hf 5.36 -0.78 0.16", "Hf 7.13 2.16 -0.10"]}}, "orbital_levels_from_the_vacuum_eV": {"about": "A thin slab's edges differ from a thick crystal's, and may be those of either face. An empty level within 1.2 eV of the vacuum is left out.", "r²SCAN+rVV10": {"clean_slab_over_the_whole_zone": {"highest_filled": -6.84, "lowest_empty": -2.35}, "free_adsorbate": {"highest_filled": -4.64}, "with_the_adsorbate_on_the_mesh": {"highest_filled": -5.23, "lowest_empty": -1.64, "shares_of_those_on_the_adsorbate": [0.94, 0.02]}}, "HSE06": {"clean_slab_over_the_whole_zone": {"highest_filled": -7.52, "lowest_empty": -1.91}, "free_adsorbate": {"highest_filled": -5.25}, "with_the_adsorbate_on_the_mesh": {"highest_filled": -5.81, "lowest_empty": -1.24, "shares_of_those_on_the_adsorbate": [0.95, 0.02]}}}, "runs_below": "They are those on the slab with its adsorbate, and any that ran out of memory. The references' had like inputs, and are left out with their warnings. The first steps were stopped after six on purpose, which the DFT code can call a failure.", "run_times": ["relaxations with a learned potential, and not DFT (204 atoms): 65 s on one shared H100.", "search for poses with the learned potential PET-MAD-S 1.6.0 and D3 (204 atoms): 5,449 s on 16 vCPUs (AMD EPYC).", "r²SCAN+rVV10 first steps from several poses in the DFT code, 3 runs (204 atoms): 1,040 to 2,003 s each on 8 vCPUs (AMD EPYC).", "r²SCAN+rVV10 relaxation, 2 runs (204 atoms): 1,115 to 1,220 s each on 8 vCPUs (AMD EPYC).", "r²SCAN+rVV10 single point (204 atoms): 834 s on 16 vCPUs (AMD EPYC).", "run in the DFT code that needed more memory: 299 s on 8 vCPUs (AMD EPYC).", "rev-vdW-DF2 and RPBE single points (204 atoms): 201 s on 8 vCPUs (AMD EPYC).", "HSE06 single point (204 atoms): 35 s on one H200.", "ωB97M-V single point (204 atoms): 58 s on one H200."]}